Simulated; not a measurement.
{"formula": "CsPb2Br5", "space_group": "I4/mcm", "property": "the elastic constants, and the bulk, shear and Young's moduli", "method": {"name": "small strains, starting from the crystal as relaxed in revPBE+D3", "program": "our DFT code", "run_in": "revPBE+D3", "as_run": ["Our DFT code strained the relaxed crystal, in revPBE+D3."], "by_quantity": ["bulk modulus: revPBE+D3, Hill's mean"], "in_general": "The cell is strained slightly along each independent direction, its atoms are relaxed, and the elastic constants are read from the stresses, in the ground state's own method and magnetic order. The moduli are Hill's means for a dense polycrystal at 0 K. They say how a perfect crystal gives at first, and nothing of when it yields or breaks. Our DFT code, VASP or ABINIT gives the forces and stresses, and our own scripts fit the constants to them. Outside our DFT code they also relax the atoms, and they correct VASP's stress for its cutoff."}, "notes": ["Our DFT code strained the relaxed crystal, in revPBE+D3."], "structure": {"cell": {"a": 8.495, "c": 15.214}, "sites": [["Cs", "4a", 0, 0, 0.25], ["Pb", "8h", 0.1648, 0.6648, 0], ["Br", "4c", 0, 0, 0], ["Br", "16l", 0.1516, 0.6516, 0.3704]], "relaxed_in": "revPBE+D3", "starting_structure": "a calculated one from the Materials Project"}, "values": {"bulk_modulus_in_GPa": 15, "shear_modulus_in_GPa": 9, "Young's_modulus_in_GPa": 23}, "notes_on_the_results": {"notes": ["Elastic constants in GPa (atoms relaxed under strains of about 1%, x along a and y in the plane of a and b): C₁₁ = 32.6, C₁₂ = 19.4, C₁₃ = 7.6, C₃₃ = 14.6, C₄₄ = 9.4, C₆₆ = 16.3.", "A polycrystal, by Hill's mean: bulk modulus 14.6 GPa, shear modulus 9.3 GPa, Young's modulus 23.1 GPa, Poisson's ratio 0.24."]}, "run_times": {"this_calculation": ["Our DFT code, revPBE+D3 relaxation in a fixed cell for the elastic constants, 2 runs (16 atoms, 32 k-points, 4 steps): 8 to 24 s each on 16 vCPUs.", "Our DFT code, revPBE+D3 relaxation in a fixed cell for the elastic constants, 3 runs (16 atoms, 32 k-points): from 7 s (1 step) to 17 s (4 steps) on 4 vCPUs (AMD EPYC), summing to 41 s.", "Together these used 11 vCPU-minutes."]}}